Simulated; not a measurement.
{"formula": "Si3N4", "space_group": "P31c", "property": "surface energy and band edges", "of": {"face": "(1 0 -1 1)", "terminations": ["N, with SiN2 at 0.32 Å beneath it as cut", "N, with N at 0.11 Å and Si at 0.67 Å beneath it as cut"]}, "method": {"name": "r²SCAN on a slab", "program": "dft"}, "notes": ["The cut breaks 10.3 Si–N (1.72 to 1.75 Å) bonds per nm², for the two new faces together.", "The slab's two sides differ, so its energy and stress are their means, and any pair of numbers is in the order of the terminations.", "The slab is bare and stoichiometric. A learned potential (PET-OMat) chose its cut.", "The remaining notes are on the crystal's structure and ground state.", "The gap in r²SCAN is typically 20 to 30% too narrow, by our tests."], "caution": "Some of these results are doubtful; see the notes after them.", "structure": {"cell": {"a": 7.752, "c": 5.619}, "sites": [["Si", "6c", 0.082, 0.5125, 0], ["Si", "6c", 0.0863, 0.8328, 0.2922], ["N", "2a", 0, 0, 0.2928], ["N", "2b", "1/3", "2/3", 0.9445], ["N", "6c", 0.0034, 0.6852, 0.0386], ["N", "6c", 0.0455, 0.3902, 0.2727]], "relaxed_in": "r²SCAN", "starting_structure": "a calculated one from the Materials Project", "slab": {"atoms": 140, "thickness_A": 21.5, "surface_cell": {"a": 7.75, "b": 9.57, "gamma": 66.1}}}, "values": {"mean_surface_energy_J_per_m2": null, "ionisation_energy_eV": null, "electron_affinity_eV": null}, "ground_state": {"method": "r²SCAN", "program": "dft", "energy_above_hull_meV_per_atom": 0, "magnetic_order": "none"}, "notes_on_the_results": {"notes": ["As cut, the slab has an electric field inside, from a polar cut or from charge that passes between its sides, and it wasn't relaxed. Another termination of this face needn't have one. Such a field tilts a slab's levels, and makes its energy depend on its thickness. So its figures are unreliable, and none is given as a value."], "on_the_method": {"known_error": "None applies, since it gives no value."}}, "run_times": {"this_property": ["The learned potential PET-OMat, first guess at the structure, which DFT may not use (28 atoms): 17 s on 4 vCPUs (AMD EPYC).", "The learned potential PET-OMat, screening and relaxations of candidate slabs, 5 runs: from 1.8 min (at most 128 atoms, 1 face) to 6.4 min (at most 128 atoms, 8 faces) on 16 vCPUs, summing to 20 min.", "r²SCAN single point, 18 runs: from 16 s (84 atoms, 9 k-points, cell with vacuum) to 24 min (140 atoms, 42 k-points, cell with vacuum) on 16 vCPUs, summing to 66 min.", "r²SCAN single point, 6 runs: from 11 s (28 atoms, 135 k-points) to 26 s (28 atoms, 48 k-points) on 4 vCPUs (AMD EPYC), summing to 1.7 min.", "r²SCAN relaxation in a fixed cell, 7 runs (cell with vacuum): from 66 s (56 atoms, 9 k-points, 5 steps) to 15 min (84 atoms, 35 k-points, 6 steps) on 16 vCPUs, summing to 37 min.", "r²SCAN single point with band energies, 3 runs (cell with vacuum): from 86 s (84 atoms, 9 k-points, bands at 8 k-points) to 9.7 min (84 atoms, 70 k-points, bands at 29 k-points) on 16 vCPUs, summing to 17 min.", "r²SCAN single point with band energies, 2 runs (28 atoms, bands at 1 k-point): 7 s (24 k-points) and 9 s (36 k-points) on 4 vCPUs (AMD EPYC).", "HSE06 single point with band energies (28 atoms, 24 k-points, bands at 1 k-point): 43 s on 16 vCPUs (AMD EPYC).", "HSE06 single point, 3 runs (cell with vacuum): from 1.8 min (56 atoms, 4 k-points) to 23 min (84 atoms, 6 k-points) on 16 vCPUs, summing to 33 min.", "Together these used 47 vCPU-hours.", "These runs were for 4 cuts of its faces together."]}}